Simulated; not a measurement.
{"formula": "NaO2", "space_group": "Pnnm", "property": "relaxed structure and formation energy", "method": {"name": "r²SCAN", "program": "dft", "known_error": "On oxides and halides in our tests, it missed measured formation enthalpies by 0.07 eV per atom and volumes by 1% on average. Its competing phases and elements may have used any of our builds. Put on one zero, their energies agreed within 0.13 meV per atom in nine of ten, but about one magnetic run in fifty ended in another state."}, "notes": ["The hull is built from a list of measured and predicted phases of these elements, in the same method. Most of those were relaxed by a learned potential and then loosely by DFT, which in a few left the potential's cell as it was.", "The formation energy is relative to bcc Na and O₂ molecules.", "Its gap is called direct or indirect in the zone of the magnetic cell, which is twice as large as the crystal's primitive cell and folds its bands.", "Where the moments lie on non-metals, the gap in r²SCAN can be far narrower than a hybrid functional's.", "r²SCAN can choose the wrong magnetic order, or give one to a crystal that really has none."], "values": {"formation_energy_eV_per_atom": -0.857, "energy_above_hull_meV_per_atom": 0, "cohesive_energy_eV_per_atom": 3.11, "band_gap_eV": 0.8, "gap_is_direct": false, "least_direct_gap_eV": 0.81, "density_g_per_cm3": 2.31, "volume_Å3_per_atom": 13.16, "magnetic_order": "antiferromagnetic", "kind_of_order_is_decided_in_this_method": true, "net_moment_μB_per_formula_unit": 0.0, "dimensions_of_bonding": 3, "is_polar": false, "nearest_neighbours_Å": {"O–O": 1.33, "Na–O": 2.36}, "neighbours": {"Na": "6 O (2 at 2.36 and 4 at 2.40 Å) [NaO₆ octahedron, angles 87 to 93°; 4 more O at 3.16 Å]", "O": "1 O at 1.33 Å and 3 Na (1 at 2.36 and 2 at 2.40 Å)"}, "shortest_distances_of_other_pairs_Å": {"Na–Na": 3.29}, "lowest_mixture_of_other_formulas": [{"formula": "Na4(O2)3", "space_group": "Cc", "share_of_atoms": 0.833, "formation_energy_eV_per_atom": -0.985, "structure_is_by_analogy": true}, {"formula": "O2", "space_group": "C2/m", "share_of_atoms": 0.167, "formation_energy_eV_per_atom": -0.028, "structure_is_from": "the Materials Project"}], "energy_above_that_mixture_meV_per_atom": -32}, "measured": ["Measured at an unlisted temperature: a = 4.260 Å, b = 5.540 Å and c = 3.440 Å (Carter and Templeton, Journal of the American Chemical Society 75, 5247, 1953; COD 4124631). The relaxed volume is 2.7% smaller. In the measured cell, the relaxed fractional coordinates put every atom within 0.08 Å of its measured place. One O atom's nearest O in the measured crystal lies at 1.28 Å, and in the relaxed one those two lie 1.33 Å apart. Either the calculation or the measurement may be at fault, since published coordinates are often much less sure than the cell.", "Measured: density 2.25 g/cm³ (marcasite type (III), below -77 C).", "Measured on NaO2 (Fm-3m): formation enthalpy -260.2 kJ/mol (298 K).", "Measured on NaO2 (Fm-3m): formation enthalpy -0.8989 eV/atom (298 K).", "Measured: volume 13.53 Å³/atom (diffraction)."], "structure": {"cell": {"a": 4.344, "b": 5.534, "c": 3.285}, "sites": [["Na", "2a", 0, 0, 0], ["O", "4g", 0.1119, 0.4177, 0]], "relaxed_in": "r²SCAN", "before_relaxation": {"source": "a measured one from the Crystallography Open Database", "space_group": "Pnnm", "cell": {"a": 4.26, "b": 5.54, "c": 3.44}, "sites": [["Na", "2a", 0, 0, 0], ["O", "4g", 0.12, 0.43, 0]]}}, "notes_on_the_results": {"notes": ["DFT reaches this structure both by itself and after a learned potential has taken the relaxation's first steps. No distortion of lower symmetry was looked for, except any that an order of spins or orbitals brings, so the crystal may be unstable against one.", "Through its 6 O, Na shares edges with 2 Na, and corners with 8 Na (Na–O–Na 109°).", "Another structure of this formula, one from the Materials Project in space group Cmce, lies 5 meV per atom above the crystal, which counts as a tie, and its volume is about 3% smaller."]}, "run_times": {"relaxation_and_ground_state": ["r²SCAN single point, 16 runs: from 5 s (6 atoms, 240 k-points, light settings) to 12 s (12 atoms, 126 k-points, spin-polarised, light settings) on 4 vCPUs (AMD EPYC), summing to 2.4 min.", "r²SCAN single point (12 atoms, 240 k-points, spin-polarised): 13 s on 16 vCPUs (Intel Xeon).", "r²SCAN relaxation, 2 runs (spin-polarised): 9 s (12 atoms, 144 k-points, 7 steps) and 12 s (6 atoms, 540 k-points, 11 steps) on 16 vCPUs (AMD EPYC).", "r²SCAN relaxation, 2 runs (6 atoms, spin-polarised): 10 s (240 k-points, 2 steps) and 11 s (120 k-points, 6 steps) on 4 vCPUs (AMD EPYC).", "r²SCAN single point with band energies, 2 runs (12 atoms, 240 k-points, spin-polarised): 7 s (bands at 31 k-points) and 13 s (bands at 226 k-points) on 16 vCPUs (AMD EPYC).", "Together these used 25 vCPU-minutes."]}}